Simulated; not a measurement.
{"formula": "CuScSnSe2S", "space_group": "Cmcm", "property": "large polarons", "method": {"name": "r²SCAN, by Fröhlich's model and Feynman's solution of it, from the band masses, the Born charges and the vibrations at Γ", "program": "dft", "known_error": "In our tests on six simple semiconductors and halides, the electrons' coupling lay within 20% of the value that follows from measurements in five (listed by Devreese, arXiv:cond-mat/0004497) and was half of it in CuCl (whose measured phonon we took from memory), and holes, edges of d or f bands and compounds of Pb, Bi or Po weren't tested."}, "notes": ["The values leave out spin–orbit coupling.", "The remaining notes are on the crystal's structure and ground state.", "r²SCAN puts Cu's and Ag's filled d levels too high, so such a compound's gap is typically 0.6 to 1.1 eV too narrow, and can close."], "caution": "Some of these results are doubtful; see the notes after them.", "structure": {"cell": {"a": 3.887, "b": 13.186, "c": 9.775}, "sites": [["Cu", "4c", 0, 0.4755, 0.25], ["Sc", "4a", 0, 0, 0], ["Sn", "4c", 0, 0.7403, 0.25], ["Se", "8f", 0, 0.3604, 0.0574], ["S", "4c", 0, 0.0724, 0.25]], "relaxed_in": "r²SCAN", "starting_structure": "a calculated one from the Open Quantum Materials Database"}, "values": {"electron_frohlich_coupling": null, "electron_polaron_binding_meV": null, "electron_polaron_mass_m_e": null, "hole_frohlich_coupling": null, "hole_polaron_binding_meV": null, "hole_polaron_mass_m_e": null, "mean_longitudinal_polar_phonon_meV": null}, "ground_state": {"method": "r²SCAN", "program": "dft", "energy_above_hull_meV_per_atom": 61, "magnetic_order": "none"}, "notes_on_the_results": {"notes": ["A vibration at Γ is imaginary, at 54i cm⁻¹, so the crystal would distort. That vibration's kinetic energy is 69% Sn and 23% Se. The model can't be solved with that vibration. ε∞, which doesn't depend on the vibrations, is 13.27."]}, "run_times": {"this_property": ["r²SCAN DFPT Γ-point phonons, permittivity and Born charges with their ground state (12 atoms, 96 k-points, further k-points of its own for the field's response): 2.5 min on 16 vCPUs (Intel Xeon).", "r²SCAN single point with band energies (12 atoms, 48 k-points, bands at 91 k-points): 7 s on 16 vCPUs (AMD EPYC).", "r²SCAN single point with band energies, 2 runs (12 atoms, 48 k-points): 13 s (bands at 4 k-points) and 38 s (bands at 56 k-points) on 4 vCPUs (Intel Xeon).", "Together these used 45 vCPU-minutes."]}}